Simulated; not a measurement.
{"formula": "V4SiC2As", "space_group": "P-6m2", "property": "plasma frequency and Fermi velocity", "method": {"name": "r²SCAN", "program": "The DFT code and BoltzTraP2 26.3.1", "known_error": "In our tests on 28 metals, its plasma frequencies missed the measured ones by 13% in the median and were mostly too high, most of all in the magnets Fe and FeSn, at 1.7 and 2.6 times the measured."}, "notes": ["BoltzTraP2 interpolated the bands from 208 irreducible k-points. The sums over the Fermi surface are at 300 K, without spin–orbit coupling. The plasma frequency is Drude's, unscreened. All electrons are taken to have one mean free path λ, which isn't calculated. Correlations that make electrons heavier are left out."], "structure": {"cell": {"a": 3.035, "c": 11.542}, "sites": [["V", "2g", 0, 0, 0.3429], ["V", "2h", "1/3", "2/3", 0.1582], ["Si", "1a", 0, 0, 0], ["C", "2i", "2/3", "1/3", 0.2506], ["As", "1d", "1/3", "2/3", 0.5]], "relaxed_in": "r²SCAN", "starting_structure": "a calculated one from the Open Quantum Materials Database"}, "values": {"plasma_frequency_eV": 3.88, "rms_fermi_velocity_1e5_m_per_s": 3.17, "resistivity_times_mean_free_path_1e-16_ohm_m2": 12.3, "lowest_plasma_frequency_eV": 3.81, "highest_plasma_frequency_eV": 4.01, "resistivity_times_mean_free_path_along_best_axis_1e-16_ohm_m2": 12.1, "resistivity_times_mean_free_path_along_worst_axis_1e-16_ohm_m2": 12.4}, "ground_state": {"method": "r²SCAN", "program": "dft", "energy_above_hull_meV_per_atom": 54, "magnetic_order": "none"}, "notes_on_the_results": {"notes": ["The plasma frequency is 3.81 eV in the ab plane and 4.01 along c, with a root mean square of 3.88. On their own k-mesh, these sums have 0.66 states per eV and atom at the Fermi level.", "The resistivity times λ is 12.4 × 10⁻¹⁶ Ω m² in the ab plane and 12.1 along c, with a harmonic mean of 12.3."]}, "run_times": {"this_property": ["r²SCAN single point with band energies, 2 runs (8 atoms, 676 k-points): 18 s (bands at 81 k-points) and 25 s (bands at 208 k-points) on 4 vCPUs (AMD EPYC).", "r²SCAN single point with band energies (8 atoms, 676 k-points, bands at 320 k-points): 10 s on 16 vCPUs (AMD EPYC).", "BoltzTraP2, band interpolation and Boltzmann transport, 2 runs (8 atoms, 6 bands): 3 s (81 irreducible k-points) and 4 s (208 irreducible k-points) on 4 vCPUs (AMD EPYC).", "Together these used 6.0 vCPU-minutes."]}}